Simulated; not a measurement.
{"formula": "LiLaTe", "space_group": "P-6m2", "property": "relaxed structure and formation energy", "method": {"name": "r²SCAN+rVV10", "program": "dft"}, "notes": ["A learned potential took the relaxation's first steps, and DFT finished it. No distortion of lower symmetry was looked for, except any that an order of spins or orbitals brings, so the crystal may be unstable against one.", "The values with spin–orbit coupling rest on a further run, with no atom moved. All the others leave it out.", "The hull is built from a list of measured and predicted phases of these elements, in the same method. Most of those were relaxed by a learned potential and then loosely by DFT, which in a few left the potential's cell as it was.", "The formation energy is relative to bcc Li, double hcp La and trigonal Te.", "Our list of phases has no other structure of this formula, so none was compared."], "caution": "Some of these results are doubtful; see the notes after them.", "structure": {"cell": {"a": 4.509, "c": 4.332}, "sites": [["Li", "1a", 0, 0, 0], ["La", "1d", "1/3", "2/3", 0.5], ["Te", "1e", "2/3", "1/3", 0]], "relaxed_in": "r²SCAN+rVV10", "before_relaxation": {"source": "a calculated one from the Alexandria database", "space_group": "P-6m2", "cell": {"a": 4.551, "c": 4.287}, "sites": [["Li", "1a", 0, 0, 0], ["La", "1d", "1/3", "2/3", 0.5], ["Te", "1e", "2/3", "1/3", 0]]}}, "values": {"formation_energy_eV_per_atom": -1.219, "energy_above_hull_meV_per_atom": 9, "cohesive_energy_eV_per_atom": 4.0, "band_gap_eV": 0.0, "states_at_fermi_level_per_eV_per_atom": 0.09, "unenhanced_sommerfeld_coefficient_mJ_per_K2_per_mol_of_atoms": 0.21, "density_g_per_cm3": 5.95, "volume_Å3_per_atom": 25.42, "magnetic_order": "none", "formation_energy_with_spin_orbit_eV_per_atom": -1.215, "band_gap_with_spin_orbit_eV": 0.0, "states_at_fermi_level_with_spin_orbit_per_eV_per_atom": 0.09, "dimensions_of_bonding": 3, "is_polar": false, "nearest_neighbours_Å": {"Li–Te": 2.6, "Li–La": 3.39}, "neighbours": {"Li": "3 Te at 2.60 Å and 6 La at 3.39 Å [LiTe₃ trigonal plane]", "La": "6 Li at 3.39 Å and 6 Te at 3.39 Å [LaTe₆ trigonal prism]", "Te": "3 Li at 2.60 Å and 6 La at 3.39 Å"}, "lowest_mixture_of_other_formulas": [{"formula": "LaTe", "space_group": "Fm-3m", "share_of_atoms": 0.667, "formation_energy_eV_per_atom": -1.842, "structure_is_from": "the Materials Project"}, {"formula": "Li", "share_of_atoms": 0.333}], "energy_above_that_mixture_meV_per_atom": 9}, "notes_on_the_results": {"notes": ["The states at the Fermi level are averaged over about 0.1 eV. Its bands overlap so little that this average may be what gives it most of them, so they and the Sommerfeld coefficient are only rough.", "Through its 3 Te, Li shares edges with 6 La, and corners with 6 Li (Li–Te–Li 120°) and 6 La. Through its 6 Te, La shares faces with 2 La, edges with 6 Li and 6 La, and corners with 6 Li and 12 La (La–Te–La 135°).", "The relaxed crystal is itself among the listed phases, one from Alexandria.", "No lower state came from starting with parallel spins.", "It has no gap, as the valence and conduction bands overlap, by at least 0.16 eV.", "With spin–orbit coupling it has no gap, as the valence and conduction bands overlap by at least 0.13 eV. Without it there is none, as they overlap by at least 0.16 eV. The two overlaps come from different k-points, so a change in them needn't all be the coupling's.", "Its bands, in r²SCAN+rVV10, touch or overlap only slightly, and that functional can close a real gap."], "on_the_method": {"known_error": "On compounds with a large volume per atom in our tests, it missed measured formation enthalpies by 0.06 eV per atom and volumes by 1.7% on average. Its competing phases and elements may have used any of our builds. Put on one zero, their energies agreed within 0.13 meV per atom in nine of ten, but about one magnetic run in fifty ended in another state."}}, "run_times": {"relaxation_and_ground_state": ["The learned potential PET-MAD, first guess at the structure, which DFT may not use (3 atoms): 17 s on 4 vCPUs (Intel Xeon).", "r²SCAN+rVV10 single point, 4 runs (3 atoms): from 9 s (8×8×8 k-mesh, light settings) to 14 s (8×8×8 k-mesh, spin-polarised, light settings) on 4 vCPUs (Intel Xeon), summing to 47 s.", "r²SCAN+rVV10 relaxation (3 atoms, 576 k-points, 5 steps): 19 s on 4 vCPUs (Intel Xeon).", "r²SCAN+rVV10 relaxation (3 atoms, 15×15×15 k-mesh, 4 steps): 12 s on 16 vCPUs (Intel Xeon).", "r²SCAN+rVV10 single point with band energies, 3 runs (3 atoms, 9×9×9 k-mesh): from 10 s (bands at 40 k-points) to 13 s (bands at 236 k-points) on 4 vCPUs (Intel Xeon), summing to 33 s.", "r²SCAN+rVV10 single point with band energies (3 atoms, 9×9×9 k-mesh, bands at 749 k-points): 12 s on 16 vCPUs (Intel Xeon).", "r²SCAN+rVV10 single point with density of states (3 atoms, 13×13×13 k-mesh): 17 s on 4 vCPUs (Intel Xeon).", "r²SCAN+rVV10+SOC single point with density of states (3 atoms, 13×13×13 k-mesh): 14 s on 16 vCPUs (Intel Xeon).", "r²SCAN+rVV10+SOC single point with band energies (3 atoms, 13×13×13 k-mesh, bands at 10 k-points): 5 s on 16 vCPUs (AMD EPYC).", "Together these used 20 vCPU-minutes."]}}